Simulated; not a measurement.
{"formula": "AgBiPdS3", "space_group": "P2_12_12_1", "property": "electric field gradients and quadrupole couplings", "method": {"name": "r²SCAN", "program": "dft", "known_error": "In our tests on 74 crystals, 83 quadrupole couplings of various elements lay typically 10% from the measured ones, and within 25% four times in five, though small ones can be far off."}, "notes": ["The gradients are for atoms at rest. Vzz is the tensor's principal value of largest size. A coupling is the size of eQVzz/h, for the isotope's tabulated quadrupole moment Q (Stone, IAEA, INDC(NDS)-0833, 2021, and for Bi arXiv:2503.19488). A site's number counts its element's sites in the structure's order. The gradients are calculated with harder PAW data than usual, which can change the gradients at elements other than Bi by about a tenth.", "Spin–orbit coupling is left out, which can move the gradients at and beside Bi. In our tests it moved some heavy elements' by next to nothing, and Bi's in Bi₂Se₃ by over half.", "The remaining notes are on the crystal's structure and ground state.", "r²SCAN puts Cu's and Ag's filled d levels too high, so such a compound's gap is typically 0.6 to 1.1 eV too narrow, and can close."], "caution": "The crystal's structure or ground state is in some doubt; see the notes after the results.", "values": {"sites": {"Ag": {"Vzz_1e21_V_per_m2": -5.81, "asymmetry": 0.45}, "Bi": {"Vzz_1e21_V_per_m2": -35.0, "asymmetry": 0.71, "Vzz_axis": "at 50° to its shortest bond (to S)", "isotope": "209Bi", "quadrupole_coupling_size_MHz": 357, "highest_NQR_line_MHz": 57.0}, "Pd": {"Vzz_1e21_V_per_m2": null}, "S1": {"Vzz_1e21_V_per_m2": -7.65, "asymmetry": 0.25, "isotope": "33S", "quadrupole_coupling_size_MHz": 12.8, "highest_NQR_line_MHz": 6.48}, "S2": {"Vzz_1e21_V_per_m2": 3.92, "asymmetry": 0.63, "isotope": "33S", "quadrupole_coupling_size_MHz": 6.57, "highest_NQR_line_MHz": 3.5}, "S3": {"Vzz_1e21_V_per_m2": -9.14, "asymmetry": 0.09, "isotope": "33S", "quadrupole_coupling_size_MHz": 15.3, "highest_NQR_line_MHz": 7.68}}}, "structure": {"cell": {"a": 4.748, "b": 8.085, "c": 13.788}, "sites": [["Ag", "4a", 0.0416, 0.1647, 0.441], ["Bi", "4a", 0.0518, 0.1586, 0.1237], ["Pd", "4a", 0.0114, 0.6017, 0.7452], ["S", "4a", 0.1827, 0.1114, 0.9138], ["S", "4a", 0.2346, 0.3475, 0.7131], ["S", "4a", 0.1868, 0.5794, 0.9023]], "relaxed_in": "r²SCAN", "starting_structure": "a calculated one from the Open Quantum Materials Database"}, "ground_state": {"method": "r²SCAN", "program": "dft", "energy_above_hull_meV_per_atom": 13, "magnetic_order": "none"}, "notes_on_the_results": {"notes": ["In 10²¹ V/m², Vzz comes out as −1.93 (asymmetry 0.10) at Pd. That isn't given as a value, since it's what is left of large parts that cancel, on which our codes have disagreed.", "By Löwdin's projections, Bi's p orbital along the axis of Vzz holds 0.84 electrons, and the two across it 0.72 each on average. These counts move charge from anions to cations, so they compare only between sites with like neighbours, and to about 0.03 electron. In our tests an imbalance of under 0.2 electron followed the gradient poorly.", "The remaining notes are on the crystal's structure and ground state.", "The crystal's relaxation moved far from the starting structure.", "The ground state's band edges weren't searched for again with spin–orbit coupling, so its gap with that may be too wide."]}, "run_times": {"this_property": ["r²SCAN single point with electric field gradients (24 atoms, 72 k-points, 800 eV cutoff): 59 s on 16 vCPUs (AMD EPYC).", "r²SCAN single point (24 atoms, 72 k-points): 28 s on 16 vCPUs (AMD EPYC).", "Together these used 23 vCPU-minutes."]}}